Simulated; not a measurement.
{"formula": "Sc2Si2O7", "space_group": "C2/m", "property": "quasiparticle band gap", "method": {"name": "G₀W₀ from r²SCAN, without phonons or spin–orbit coupling", "program": "dft", "known_error": "In our tests on 11 crystals to which it gave over 7 eV, G₀W₀ from r²SCAN missed the measured band gap by 0.45 eV on average and by up to 0.9, and was too wide in all five oxides and too narrow in three of four fluorides."}, "notes": ["Excitons absorb light below this gap: by some tens of meV in a covalent semiconductor, by up to several tenths of an eV in an oxide, and by 1 to 4 eV where molecular ions or separate groups, such as NO₂⁻ or VO₄³⁻, hold them.", "The DFT code gives the quasiparticle levels, and our own scripts extrapolate them in plane waves and k-points and interpolate them onto a denser mesh of k-points.", "Coordinates of k are in the reciprocal axes of the conventional cell."], "values": {"band_gap_eV": 7.79, "gap_type": "indirect", "valence_top_at": "Γ", "conduction_bottom_at": "zone-boundary point k = (0, 1, 0)", "least_direct_gap_eV": 8.0, "least_direct_gap_at": "zone-boundary point k = (0, 1, 0)", "numerical_error_eV": 0.08, "quasiparticle_weight_at_valence_top": 0.79, "quasiparticle_weight_at_conduction_bottom": 0.8, "gap_between_the_same_states_in_r²SCAN_eV": 4.95, "gap_between_the_same_states_with_bare_exchange_eV": 17.6}, "structure": {"cell": {"a": 6.514, "b": 8.499, "c": 4.688, "beta": 102.8}, "sites": [["Sc", "4g", 0, 0.3097, 0], ["Si", "4i", 0.224, 0, 0.408], ["O", "2c", 0, 0, 0.5], ["O", "4i", 0.3939, 0, 0.7205], ["O", "8j", 0.236, 0.1576, 0.2132]], "relaxed_in": "r²SCAN", "starting_structure": "a measured one from the Crystallography Open Database"}, "ground_state": {"method": "r²SCAN", "program": "dft", "energy_above_hull_meV_per_atom": 0, "band_gap_eV": 4.95, "magnetic_order": "none"}, "notes_on_the_results": {"notes": ["On 48 k-points, with the screening and the empty bands cut off at 100 eV, G₀W₀'s gap is an unconverged 7.50 eV. Extrapolating the mesh, from 24 and 48 points, changes that by −0.01 eV. Extrapolating the basis, by runs with harder PAW files and cutoffs of up to 260 eV on a coarser mesh, and by a remainder that is fitted to higher cutoffs in small cells, changes it by +0.30 eV. The numerical error is about ±0.08 eV, mostly from the basis."]}, "run_times": {"this_property": ["G₀W₀@r²SCAN quasiparticle energies with their ground state, 5 runs (11 atoms): from 45 s (2×2×2 k-mesh, 323 bands, 100 eV screening cutoff) to 3.3 min (48 k-points, 323 bands, 100 eV screening cutoff) on 4 vCPUs (AMD EPYC), summing to 11 min.", "G₀W₀@r²SCAN quasiparticle energies with their ground state (11 atoms, 2×2×2 k-mesh, 1,241 bands, 260 eV screening cutoff): 2.4 min on 16 vCPUs (AMD EPYC).", "r²SCAN single point with band energies (11 atoms, 80 k-points, bands at 20 k-points): 9 s on 4 vCPUs (Intel Xeon).", "Together these used 82 vCPU-minutes."]}}